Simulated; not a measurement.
{"material": "amorphous Sb₄₁Ge₂₆Te₃₃", "family": "selector and phase-change alloys", "design": {"base": "Sb", "second": "Ge", "second_percent": 26, "third": "Te", "third_percent": 33, "fourth": null, "fourth_percent": 0}, "nominal_atomic_percent": {"Ge": 26.0, "Sb": 41.0, "Te": 33.0}, "method": "One cell of this glass, which learned potentials quenched from the melt and DFT then relaxed. One cell's values scatter about the glass's. The melts were cooled under a load, which was chosen to bring six trial glasses near their measured densities. So fast a quench leaves more disorder than a real glass has, and the composition may really crystallise or unmix. VASP then calculated the cells in r²SCAN+rVV10 at one k-point, without spin. A cell counts as relaxed if no force is over 0.15 eV/Å. A learned potential proposes how the ions follow a strain or a field, and directions in which it slides are pinned. That can leave one cell's modulus a fifth too high. The moduli are Voigt's averages, an upper bound. Neighbours are counted within 0.4 Å of the sum of their covalent radii but not across four-membered rings, and their means are over the atoms. The mean bond length averages each kind of bond's median. The formation energy is from the elements' crystals and molecules, whose runs had their own cutoff and k-meshes, with no correction. The electrons' responses are plain r²SCAN's. The spectrum is of independent electrons on a finer mesh, with the empty bands raised by HSE06's shift. Tauc's line is fitted where α is 100,000 to 400,000 per cm. The index is at 1550 nm, from that spectrum alone. The index leaves out the defects' absorption, below the Tauc gap or under 0.25 eV in r²SCAN. A nearly gapless cell's index can be a fifth from the others'.", "check_against_measurements": {"summary": "Against measurements on chalcogenide films and glasses, this method's mean error, and its root-mean-square error in a change, were: density 3% low and 4% (32 cases, and 1 with no value); Young's modulus 14% low and 20% (32 cases); index 7% high and 11% (18 cases); dielectric constant κ 4% high and 24% (8 cases, and 2 with no value); Tauc gap 22% low and 29% (27 cases). Over amorphous materials of all sorts, they were 1% high and 2% for 50 bond lengths, and 1% high and 13% for 53 coordination numbers. Between like materials the Tauc gap did no better than predicting no change. There were too few cases to judge dielectric constant κ. No formation energy or thermal conductivity was compared.", "properties": {"density": {"bar": "met", "least_change_taken_as_resolved": "10%"}, "Young's modulus": {"bar": "missed, with an error in a change of 20%, against a bar of 13% and 44% for predicting no change", "least_change_taken_as_resolved": "22%"}, "refractive index": {"bar": "missed, with an error in a change of 11%, against a bar of 3.5% and 22% for predicting no change", "least_change_taken_as_resolved": "13%"}, "mean bond length": {"bar": "missed, with an error in a change of 2.7% among films, against a bar of 2% and 22% for predicting no change", "least_change_taken_as_resolved": "4%"}, "mean coordination number": {"bar": "missed, with an error in a change of 13% (15% among films), against a bar of 10% and 69% for predicting no change", "least_change_taken_as_resolved": "17%"}}, "failed": {"Tauc gap, between like materials": "an error in a change of 29%, against a bar of 9% and 24% for predicting no change"}}, "atoms_in_the_cell": {"Ge": 27, "Sb": 42, "Te": 34}, "density_g_per_cm3": 5.954, "youngs_modulus_gpa": 34.074, "mean_coordination": 3.049, "mean_bond_length_angstrom": 2.78, "formation_energy_ev_per_atom": 0.086, "bulk_modulus_gpa": 26.147, "shear_modulus_gpa": 13.281, "failures": [], "structure_from_the_learned_potential": {"cubic_cell_side_angstrom": 14.618, "positions_angstrom": {"Ge": [[9.658, 2.766, 14.494], [12.691, 3.972, 10.569], [0.496, 8.009, 6.919], [13.331, 4.004, 1.638], [12.094, 9.116, 4.632], [13.239, 11.405, 7.67], [0.959, 11.751, 13.208], [7.858, 9.472, 3.479], [12.856, 13.598, 6.568], [2.149, 8.088, 13.124], [7.302, 5.744, 0.523], [2.848, 8.569, 7.588], [0.123, 0.263, 2.777], [9.126, 7.027, 13.763], [6.277, 6.293, 5.626], [7.565, 14.114, 7.58], [1.415, 13.918, 9.442], [2.597, 10.993, 7.367], [7.558, 5.223, 7.504], [11.869, 9.522, 8.534], [8.86, 3.664, 6.13], [3.648, 7.771, 9.791], [9.986, 9.236, 0.07], [10.397, 14.298, 12.056], [10.166, 7.293, 11.442], [14.13, 10.041, 5.831], [0.752, 11.661, 8.858]], "Sb": [[13.969, 0.394, 10.664], [3.54, 3.076, 5.039], [7.561, 2.79, 3.936], [10.441, 1.096, 3.682], [10.4, 9.92, 10.733], [12.661, 6.273, 11.99], [3.745, 13.406, 10.604], [11.258, 13.014, 4.499], [4.717, 14.13, 4.672], [4.704, 8.461, 5.681], [5.736, 3.837, 8.844], [11.981, 5.351, 8.347], [1.64, 11.308, 4.84], [12.946, 12.012, 13.744], [0.228, 2.913, 7.553], [7.916, 14.322, 11.026], [9.393, 5.551, 9.537], [8.853, 11.342, 13.487], [0.575, 3.064, 10.387], [14.021, 0.454, 13.592], [7.026, 11.97, 1.077], [0.621, 13.979, 5.365], [7.829, 10.881, 9.849], [11.149, 4.907, 5.563], [6.68, 11.008, 5.397], [12.107, 12.527, 10.987], [2.4, 13.644, 1.768], [12.466, 1.162, 8.116], [0.75, 5.943, 5.202], [6.199, 7.022, 10.168], [0.001, 8.652, 1.877], [10.381, 13.537, 0.03], [9.446, 1.511, 7.589], [10.894, 2.345, 11.808], [13.734, 7.715, 9.226], [2.164, 0.786, 7.326], [4.399, 4.736, 12.251], [2.133, 14.178, 13.532], [6.263, 0.729, 13.194], [2.763, 5.138, 1.429], [8.486, 2.491, 10.131], [0.773, 10.093, 11.016]], "Te": [[2.379, 7.719, 3.66], [1.99, 6.039, 10.827], [5.727, 2.047, 6.649], [13.371, 12.465, 2.658], [10.459, 8.473, 6.579], [3.082, 3.092, 14.095], [6.801, 8.993, 12.124], [8.126, 0.48, 0.889], [2.927, 4.99, 7.027], [4.474, 1.461, 10.674], [4.711, 11.573, 3.399], [4.453, 6.948, 14.078], [10.28, 10.179, 2.603], [2.194, 10.27, 0.362], [3.632, 9.915, 11.298], [7.577, 13.815, 4.821], [4.704, 12.51, 7.929], [12.517, 2.488, 5.04], [5.362, 4.762, 3.56], [14.105, 3.256, 13.697], [6.44, 9.139, 1.329], [12.747, 6.917, 3.379], [1.055, 3.269, 2.929], [9.218, 4.354, 2.113], [12.601, 9.18, 14.046], [4.412, 0.98, 2.254], [11.97, 1.552, 1.332], [8.378, 7.029, 4.202], [9.481, 12.284, 7.818], [7.337, 3.956, 13.065], [6.974, 8.712, 8.011], [5.187, 12.607, 13.675], [11.228, 5.453, 14.321], [0.46, 6.379, 0.201]]}}, "structure_relaxed_by_dft": {"cubic_cell_side_angstrom": 14.71, "positions_angstrom": {"Ge": [[9.716, 2.862, 14.615], [12.801, 3.938, 10.708], [0.467, 8.019, 6.966], [13.456, 3.89, 1.716], [12.232, 9.032, 4.635], [13.308, 11.4, 7.676], [0.96, 11.772, 13.28], [7.874, 9.557, 3.612], [12.901, 13.611, 6.595], [2.285, 8.107, 13.124], [7.341, 5.8, 0.541], [2.843, 8.65, 7.566], [14.692, 0.301, 2.802], [9.303, 7.019, 13.982], [5.986, 6.261, 5.768], [7.715, 14.299, 7.567], [1.454, 13.94, 9.546], [2.563, 11.092, 7.442], [7.729, 5.657, 7.662], [11.893, 9.554, 8.58], [8.882, 3.972, 6.221], [3.727, 7.904, 9.767], [10.226, 9.19, 0.261], [10.403, 14.352, 11.914], [10.306, 7.333, 11.634], [14.212, 10.033, 5.845], [0.7, 11.717, 8.951]], "Sb": [[14.231, 0.422, 10.874], [3.525, 3.011, 5.211], [7.548, 2.907, 4.121], [10.587, 1.252, 3.801], [10.533, 10.047, 10.887], [12.812, 6.27, 12.148], [3.873, 13.523, 10.582], [11.318, 13.171, 4.467], [4.619, 14.353, 4.535], [4.465, 8.532, 5.474], [6.156, 3.844, 8.952], [12.033, 5.296, 8.414], [1.634, 11.358, 4.885], [13.046, 12.059, 13.926], [14.489, 2.615, 7.709], [7.852, 14.545, 10.969], [9.51, 5.529, 9.798], [8.897, 11.213, 13.763], [0.624, 3.06, 10.412], [14.155, 0.43, 13.75], [7.009, 12.045, 1.169], [0.6, 14.024, 5.379], [7.887, 10.993, 10.049], [11.22, 5.156, 5.571], [6.751, 11.256, 5.495], [12.243, 12.552, 11.07], [2.287, 13.755, 1.774], [12.305, 0.749, 8.49], [0.754, 5.898, 5.331], [6.314, 7.168, 10.214], [0.126, 8.734, 1.856], [10.313, 13.637, 14.532], [9.666, 1.622, 7.395], [11.024, 2.296, 11.971], [13.684, 7.594, 9.18], [2.003, 0.791, 7.427], [4.572, 4.87, 12.242], [2.151, 14.21, 13.633], [6.245, 0.867, 13.197], [2.861, 4.91, 1.274], [8.752, 2.502, 10.021], [0.781, 10.136, 11.085]], "Te": [[2.529, 7.42, 3.649], [2.077, 6.174, 10.849], [5.734, 2.037, 6.828], [13.422, 12.541, 2.665], [10.487, 8.529, 6.553], [3.18, 3.007, 13.889], [6.817, 9.202, 12.161], [8.146, 0.531, 0.745], [2.838, 4.927, 7.167], [4.402, 1.561, 10.567], [4.656, 11.746, 3.404], [4.597, 7.017, 14.126], [10.355, 10.201, 2.749], [2.298, 10.32, 0.331], [3.64, 10.082, 11.28], [7.454, 13.966, 4.771], [4.687, 12.622, 7.91], [12.629, 2.78, 4.883], [5.275, 4.666, 3.575], [14.208, 3.221, 13.839], [6.307, 9.276, 1.531], [12.891, 6.904, 3.281], [1.174, 3.22, 2.897], [9.154, 4.387, 2.183], [12.827, 9.196, 14.239], [4.351, 0.996, 2.065], [11.919, 1.547, 1.296], [8.092, 7.058, 4.25], [9.278, 12.111, 7.431], [7.373, 4.079, 13.108], [7.188, 8.923, 8.204], [5.387, 12.725, 13.671], [11.379, 5.43, 14.49], [0.559, 6.428, 0.183]]}}, "run_times": ["melt and quench on a learned NEP in LAMMPS, and an anneal on PET-MAD-S 1.6, 6 runs (97 to 103 atoms): 919 to 1,229 s each on 4 vCPUs (AMD EPYC).", "r²SCAN+rVV10 relaxation in VASP, 6 runs (97 to 103 atoms): 612 to 921 s each on 16 vCPUs (AMD EPYC, Intel Xeon).", "a step, with no result, 4 runs: 84 to 183 s each on 16 vCPUs (AMD EPYC, Intel Xeon).", "r²SCAN+rVV10 elastic constants in VASP, 6 runs (97 to 103 atoms): 682 to 989 s each on 16 vCPUs (AMD EPYC, Intel Xeon).", "HSE06 levels in VASP, 4 runs (97 to 103 atoms): 196 to 280 s each on 16 vCPUs (AMD EPYC, Intel Xeon).", "r²SCAN optical spectrum in VASP, 4 runs (97 to 103 atoms): 436 to 546 s each on 16 vCPUs (AMD EPYC, Intel Xeon)."]}